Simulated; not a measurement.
{"formula": "NaAlVF6", "space_group": "P-31c", "property": "electric field gradients and quadrupole couplings", "method": {"name": "r²SCAN+U (U = 1 eV on V)", "program": "dft", "known_error": "In our tests on 74 crystals, none a known magnet or with a U, 83 quadrupole couplings lay typically 10% from the measured ones, but small ones can be far off, and in four salts with nearly degenerate d orbitals Fe's Mössbauer splittings were mostly 1.6 to 3 times too large."}, "notes": ["The gradients are for atoms at rest. Vzz is the tensor's principal value of largest size. A coupling is the size of eQVzz/h, for the isotope's tabulated quadrupole moment Q (Stone, IAEA, INDC(NDS)-0833, 2021).", "The gradients are those of the magnetic state, whose order, uneven filling of the orbitals or slight distortion can give a site a gradient or an asymmetry that the structure's symmetry forbids. Where it makes a site's atoms differ, the largest is given. An NQR line leaves out the hyperfine field of that order, which would split it.", "The remaining notes are on the crystal's structure and ground state.", "In our tests on five chlorides and bromides, the gap in r²SCAN with a U was up to 1.5 eV too narrow. We have tested no fluoride, whose gap may be several eV too narrow.", "r²SCAN+U can choose the wrong magnetic order, or give one to a crystal that really has none."], "caution": "Some of these results are doubtful; see the notes after them.", "values": {"sites": {"Na": {"Vzz_1e21_V_per_m2": 0.0}, "Al": {"Vzz_1e21_V_per_m2": 0.41, "asymmetry": 0.0, "Vzz_axis": "along c", "isotope": "27Al", "quadrupole_coupling_size_MHz": 1.46, "highest_NQR_line_MHz": 0.438}, "V": {"Vzz_1e21_V_per_m2": 1.45, "asymmetry": 0.0, "isotope": "51V", "quadrupole_coupling_size_MHz": 1.83, "highest_NQR_line_MHz": 0.392}, "F": {"Vzz_1e21_V_per_m2": -6.07, "asymmetry": 0.82}}}, "structure": {"cell": {"a": 5.201, "c": 9.402}, "sites": [["Na", "2b", 0, 0, 0], ["Al", "2c", "1/3", "2/3", 0.25], ["V", "2d", "2/3", "1/3", 0.25], ["F", "12i", 0.0393, 0.3811, 0.1426]], "relaxed_in": "r²SCAN+U (U = 1 eV on V)", "starting_structure": "a calculated one from the Alexandria database"}, "ground_state": {"method": "r²SCAN+U", "program": "dft", "energy_above_hull_meV_per_atom": 16, "magnetic_order": "antiferromagnetic", "kind_of_order_is_decided_in_this_method": false}, "notes_on_the_results": {"notes": ["By Löwdin's projections, Al's p orbital along the axis of Vzz holds 0.36 electrons, and the two across it 0.38 each on average. These counts move charge from anions to cations, so they compare only between sites with like neighbours, and to about 0.03 electron. In our tests an imbalance of under 0.2 electron followed the gradient poorly.", "At Na, Vzz is under 0.005 in size, and is counted as zero.", "Where the asymmetry is near 1, Vzz's sign and axis say little.", "The remaining notes are on the crystal's structure and ground state.", "The magnetic order is undecided, since the lowest states are too close to rank with confidence.", "The gap depends on the order: in r²SCAN+U and on the same k-points, another state, with a net moment of 3.0 μB per formula unit, has a gap that is 0.14 eV narrower."]}, "run_times": {"this_property": ["r²SCAN+U single point with electric field gradients (36 atoms, 96 k-points, spin-polarised): 24 s on 16 vCPUs (AMD EPYC).", "r²SCAN+U single point (36 atoms, 96 k-points, spin-polarised): 27 s on 16 vCPUs (AMD EPYC).", "Together these used 14 vCPU-minutes."]}}